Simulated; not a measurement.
{"step": "cyclo[C(C(C)(CH3))CHCC(C)CHCH]* → cyclo[C(C(C)(CH2))CHCC(C)CHCH]* + H*", "face": "Ru(10-11)", "about": "Part of a network of reactions for the thermal atomic layer deposition of Ru on itself. The slab was cut from the crystal at rev-vdW-DF2's lattice (a = 2.711, c = 4.276 Å), and is 6.5 Å thick, with its lowest 50% of atoms held. In rev-vdW-DF2 its surface energy is 10% above that of the lowest face that was tried, (0001). In rev-vdW-DF2's tests of this slab with Cl, CO and an adatom, a finer k-mesh than the energies' moved an energy of adsorption by up to 0.02 eV (1.0%), a wider cell (where the site was the same) by 0.008 eV (0.4%), and more held layers by 0.09 eV (4.8%), where the percentages are of those energies' mean size.", "method": "Plane-wave PAW DFT in our DFT code. rev-vdW-DF2 made the structures and vibrations, from starts that learned potentials proposed, and r²SCAN+rVV10, optB88-vdW and RPBE are single points on those structures. optB88-vdW is close kin to rev-vdW-DF2, so their agreement shows little, and RPBE has no dispersion, so it binds large fragments too weakly. A star marks what is adsorbed. Each fragment is alone in its cell on a clean face, where a film that grows is crowded and rough. Energies are electronic, with no zero-point energy unless they say so. The slab is Ru96, with its lowest 48 atoms held, in a cell of 1.59 nm² by 22.5 Å, with a dipole correction. Its k-mesh is 2×2 shifted for structures and 2×2 shifted for energies, which are extrapolated from a Gaussian smearing of 0.2 eV. Each energy had a search for lower electronic states. rev-vdW-DF2's also tested for a magnet, and the other methods have spin only where it found one. Wavenumbers are with the slab held still, so by the reduced mass the stretch of a bond to one of its atoms is too low, by up to about half where that atom is much the lighter. Reactants and products are each at their lowest found, and apart, from runs that aren't among those timed here. Atoms count as bonded within 1.22 times the sum of their covalent radii plus 0.1 Å, and hollows of different stacking aren't told apart.", "search": "The learned potential PET-MAD began 18 scans and 40 guesses with the bonds half made, and refined the lowest, which it also tried at 24 other places. Another learned potential climbed from 32 copies of the lowest tops. DFT tried 4 of the lowest paths, and a lower one may exist. Moves between sites and conformers are taken to be faster than the step. One calculator jumped between all these structures, which is the likely cause of any warning on its trajectory's energy.", "known_errors": ["Against 15 barriers of small molecules on Ru, Rh, Ir and NiAl, derived from measurements (three are those of functionals that match molecular beams, one of them RPBE), the mean absolute error was 0.41 eV (46% of the mean size) in rev-vdW-DF2, 0.50 (55%) in r²SCAN+rVV10, 0.35 (39%) in optB88-vdW and 0.16 (18%) in RPBE. On average rev-vdW-DF2 put the 7 from the gas 0.56 eV (77%) too low, the 5 splittings on the surface 0.29 eV (31%) too low and the 3 recombinations 0.28 eV (22%) too high. In rev-vdW-DF2, 29 differences between them of over 0.2 eV (0.87 on average) were 58% off, and 86% had the right sign. So rev-vdW-DF2 missed our pass mark (0.2 eV and 25%, with differences under 50% off and 85% right in sign). RPBE met it. Trends between faces are barely tested. No measured case had a halogen, a precursor or a large ligand, or was on Mo or a silicide.", "A random 162 steps were searched again on PET-MAD alone, about three times as hard and from another seed. In rev-vdW-DF2 its top was over 0.1 eV lower (about 14% of a typical barrier) in 24, and that much higher in 11. Only 10 of the lower ones were converged saddles that lead to the products, and those were at most 0.5 eV lower.", "As a test of the program alone, VASP made r²SCAN+rVV10 single points on the same structures for 1099 steps of smaller fragments without spin. Its barriers differed from our DFT code's by a mean 0.004 eV (0.6% of their mean size), and by at most 0.03."], "outcome": "The top is a saddle that was converged on DFT's forces, with a negative curvature along its mode. DFT relaxations from its two sides gave the structures before and after it. Those could stop at 0.05 eV/Å, so either may be a shelf and no true minimum.", "top_above_the_reactants_eV": {"rev-vdW-DF2": 0.83, "r²SCAN+rVV10": 0.85, "optB88-vdW": 0.98, "RPBE": 1.01, "range": "0.18 eV, 20% of their mean size (0.15 eV without RPBE)"}, "reaction_energy_eV": {"rev-vdW-DF2": 0.05, "r²SCAN+rVV10": -0.06, "optB88-vdW": 0.16, "RPBE": 0.34, "range": "0.40 eV, 262% of their mean size (0.22 eV without RPBE)", "signs": "differ"}, "rates": {"about": "By transition-state theory, at kT/h over the highest in free energy of the top and the two sides, with no tunnelling, diffusion or count of equivalent paths. Where two fragments meet, a constant is per site, and is to be multiplied by both coverages. The adsorbate's atoms vibrate harmonically on a rigid slab, with imaginary modes and those under 50 cm⁻¹ raised to that, which understates the entropy of what is loosely bound.", "°C": [200, 300, 400], "forward": {"rev-vdW-DF2_zero_point_change_to_the_top_eV": -0.21, "rev-vdW-DF2_prefactor_over_the_top_at_300_°C_per_s": "4.3e+12", "log10_rate_constant_per_s": {"rev-vdW-DF2": [6.0, 7.2, 8.1], "r²SCAN+rVV10": [5.7, 7.0, 7.9], "optB88-vdW": [4.3, 5.8, 6.9], "RPBE": [4.0, 5.6, 6.7], "range": [2.0, 1.6, 1.4], "range_without_RPBE": [1.7, 1.4, 1.2]}}, "backward": {"rev-vdW-DF2_zero_point_change_to_the_top_eV": -0.03, "rev-vdW-DF2_prefactor_over_the_top_at_300_°C_per_s": "1.3e+13", "log10_rate_constant_per_s": {"rev-vdW-DF2": [5.2, 6.6, 7.6], "r²SCAN+rVV10": [3.7, 5.4, 6.6], "optB88-vdW": [4.7, 6.2, 7.3], "RPBE": [6.3, 7.6, 8.4], "range": [2.6, 2.2, 1.8], "range_without_RPBE": [1.5, 1.2, 1.0]}}}, "in_rev-vdW-DF2": {"apart": {"cyclo[C(C(C)(CH3))CHCC(C)CHCH]*": "C to 3 Ru; C to 1 Ru (×6); C to 2 Ru; C to 4 Ru", "cyclo[C(C(C)(CH2))CHCC(C)CHCH]*": "C to 3 Ru (×2); C to 1 Ru (×6); C to 2 Ru (×2)", "H*": "H to 3 Ru"}, "along_the_path": {"before": {"eV_against_the_top_on_the_structures_mesh": -0.34, "parting_C9–H12_Å": 1.1, "bonded": "C to 4 Ru (×2); C to 1 Ru (×6); C to 2 Ru"}, "top": {"eV_against_the_top_on_the_structures_mesh": 0.0, "parting_C9–H12_Å": 1.42, "bonded": "C to 4 Ru (×2); C to 1 Ru (×6); C to 2 Ru (×2); H to 1 Ru"}, "after": {"eV_against_the_top_on_the_structures_mesh": -0.54, "parting_C9–H12_Å": 2.34, "bonded": "C to 4 Ru (×2); C to 1 Ru (×6); C to 2 Ru (×2); H to 3 Ru"}}, "at_the_top": {"bonds_to_the_slab_Å": {"C1–Ru(s)": [2.07, 2.12, 2.23, 2.23], "C2–Ru(s)": [2.13], "C3–Ru(s)": [2.18, 2.23], "C4–Ru(s)": [2.19], "C6–Ru(s)": [2.16], "C7–Ru(s)": [2.21, 2.47], "C8–Ru(s)": [2.13, 2.15, 2.17, 2.22], "C9–Ru(s)": [2.29], "H12–Ru(s)": [1.76], "C13–Ru(s)": [2.4], "C15–Ru(s)": [2.29]}, "own_bonds_Å": {"C1–C2": 1.47, "C2–C3": 1.46, "C3–C4": 1.48, "C4–C6": 1.51, "C6–C7": 1.51, "C7–C8": 1.47, "C7–C9": 1.46, "C6–C13": 1.45, "C2–C15": 1.48, "C13–C15": 1.45}, "bader_charge_e": -1.75, "bader_charges_e": {"C1": -0.55, "C2": -0.06, "C3": -0.28, "C4": -0.11, "C6": -0.1, "C7": -0.04, "C8": -0.56, "C9": -0.1, "C13": -0.1, "C15": -0.12}, "work_function_eV": {"clean": 5.2, "with_it": 4.59}, "d_band_centre_of_the_bonded_atoms_when_clean_eV": -1.38, "largest_move_of_a_slab_atom_Å": 0.29, "wavenumbers_cm-1": "778i 145 171 221 249 287 305 365 376 393 414 424 444 451 461 496 532 566 585 627 641 676 736 751 787 831 891 896 945 1000 1035 1060 1091 1154 1172 1206 1225 1233 1254 1311 1372 1403 1606 2989 2998 3032 3077 3081", "structure_Å": "C1 0.00 0.00 0.92; C2 1.25 0.16 1.67; C3 1.70 1.53 1.48; C4 3.10 1.91 1.78; H5 3.28 2.81 2.38; C6 4.05 0.75 1.97; C7 5.54 0.98 1.92; C8 6.28 0.14 0.96; C9 6.17 2.20 2.42; H10 5.53 2.83 3.05; H11 7.18 2.07 2.81; H12 6.49 3.23 1.49; C13 3.57 -0.60 2.16; H14 4.25 -1.33 2.60; C15 2.16 -0.95 2.05; H16 1.78 -1.77 2.66; Ru(s) 1.76 0.40 -0.38; Ru(s) 0.02 -1.70 -0.27; Ru(s) -0.05 2.12 0.23; Ru(s) -1.95 0.01 0.08; Ru(s) 3.50 2.51 -0.29; Ru(s) 4.39 -0.02 -0.02; Ru(s) 6.15 2.14 0.14; Ru(s) 8.16 0.39 -0.18; Ru(s) 6.45 -1.66 -0.20; Ru(s) 2.64 -2.05 0.10"}}, "notes": ["Whatever has over nine atoms other than H is in a wider cell than the rest. Each energy is taken against its own cell's clean slab."], "run_times": ["a search for a fragment's poses with the learned potential PET-MAD (112 atoms): 925 s on 16 vCPUs (Intel Xeon).", "a search for a step's saddles with the learned potential PET-MAD (112 atoms): 529 s on 16 vCPUs (Intel Xeon).", "rev-vdW-DF2 search for a saddle and its ends in our DFT code, with the learned potential PET-MAD choosing the steps, 2 runs (112 atoms): 758 to 1,978 s each on 16 vCPUs (AMD EPYC).", "rev-vdW-DF2 relaxation of a slab in our DFT code (96 atoms): 107 s on 16 vCPUs (Intel Xeon).", "rev-vdW-DF2 single point on a slab in our DFT code, with a search for lower electronic states, 3 runs (96 to 112 atoms): 80 to 923 s each on 16 vCPUs (AMD EPYC, Intel Xeon).", "r²SCAN+rVV10 single point on a slab in our DFT code, with a search for lower electronic states, 2 runs (96 to 112 atoms): 269 to 357 s each on 16 vCPUs (AMD EPYC, Intel Xeon).", "optB88-vdW single point on a slab in our DFT code, with a search for lower electronic states, 2 runs (96 to 112 atoms): 49 to 203 s each on 16 vCPUs (AMD EPYC, Intel Xeon).", "RPBE single point on a slab in our DFT code, with a search for lower electronic states, 2 runs (96 to 112 atoms): 49 to 95 s each on 16 vCPUs (AMD EPYC, Intel Xeon).", "searches for saddles and their ends with a learned potential, and not DFT (112 atoms): 23 s on one shared H100.", "rev-vdW-DF2 force constants of an adsorbate by finite differences in our DFT code, 3 runs (112 atoms): 1,172 to 2,194 s each on 16 vCPUs (AMD EPYC, Intel Xeon)."]}